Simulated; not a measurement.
{"formula": "Ti2TaGe2", "space_group": "P4/mbm", "property": "electric field gradients and quadrupole couplings", "method": {"name": "r²SCAN", "program": "dft", "known_error": "In our tests on 74 crystals, 83 quadrupole couplings of various elements lay typically 10% from the measured ones, and within 25% four times in five, though small ones can be far off."}, "notes": ["The gradients are for atoms at rest. Vzz is the tensor's principal value of largest size. A coupling is the size of eQVzz/h, for the isotope's tabulated quadrupole moment Q (Stone, IAEA, INDC(NDS)-0833, 2021).", "Spin–orbit coupling is left out, which can move the gradients at and beside Ta. In our tests it moved some heavy elements' by next to nothing, and Bi's in Bi₂Se₃ by over half."], "caution": "Some of these results are doubtful; see the notes after them.", "structure": {"cell": {"a": 6.8, "c": 3.463}, "sites": [["Ti", "4g", 0.1705, 0.6705, 0], ["Ta", "2b", 0, 0, 0.5], ["Ge", "4h", 0.3688, 0.8688, 0.5]], "relaxed_in": "r²SCAN", "starting_structure": "a calculated one from the Open Quantum Materials Database"}, "values": {"sites": {"Ti": {"Vzz_1e21_V_per_m2": -2.0, "asymmetry": 0.2, "Vzz_axis": "at right angles to c", "isotope": "49Ti", "quadrupole_coupling_size_MHz": 11.9, "highest_NQR_line_MHz": 2.55}, "Ta": {"Vzz_1e21_V_per_m2": -2.7, "asymmetry": 0.0, "isotope": "181Ta", "quadrupole_coupling_size_MHz": 207, "highest_NQR_line_MHz": 44.4}, "Ge": {"Vzz_1e21_V_per_m2": -6.35, "asymmetry": 0.86, "isotope": "73Ge", "quadrupole_coupling_size_MHz": 30.1, "highest_NQR_line_MHz": 4.7}}}, "ground_state": {"method": "r²SCAN", "program": "dft", "energy_above_hull_meV_per_atom": 0, "magnetic_order": "none"}, "notes_on_the_results": {"notes": ["At Ta and Ge, a coarser mesh of k-points may change the gradient by up to a quarter, or by 0.04 × 10²¹ V/m² where it is small.", "Where the asymmetry is near 1, Vzz's sign and axis say little."]}, "run_times": {"this_property": ["r²SCAN single point with electric field gradients (10 atoms, 2,430 k-points): 19 s on 16 vCPUs (AMD EPYC).", "r²SCAN single point with electric field gradients (10 atoms, 1,152 k-points): 30 s on 4 vCPUs (AMD EPYC).", "Together these used 7.1 vCPU-minutes."]}}